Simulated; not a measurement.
{"material": "amorphous Ta₁O₁.₈₂N₀.₄₅ on Ge", "family": "amorphous insulators on silicon, germanium and other cubic channels", "design": {"channel": "Ge", "host": "Ta", "guest": null, "share": 0.3, "nitrogen": 0.2}, "what": "one periodic stack of amorphous Ta₁O₁.₈₂N₀.₄₅ and Ge(001), with two interfaces", "formula": "Ta38Ge88N20O81", "method": "A stack is periodic, with two abrupt interfaces on Ge(001), and has no native oxide, interlayer, hydrogen or fixed charge. The insulator has just enough extra anions to take the electrons of the faces' cut bonds. The insulator was melted and quenched between the faces by the learned potential PET-MAD, with every mass set to 25 u, under restraints that keep the channel whole, its back bonds free of anions, the anions apart and the film unpolarised. Then r²SCAN relaxed it for up to about eight steps at one k-point, with the channel's inner planes held, and lined up the two sides by the potentials at their atoms. The insulator's edges are medians over 6 cells of the glass alone, which PET-MAD quenched and r²SCAN relaxed. They are from PBE0 with 1/ε∞ of exact exchange, in one snapshot of PET-MAD's zero-point and 300 K vibrations. The channel's edges are HSE06's at r²SCAN's lattice, with the valence edge raised as spin–orbit coupling raises r²SCAN's. The code is our DFT code, but for the channel's lattice and spin–orbit shift and the glass's ε∞, which are VASP's.", "check_against_measurements": {"summary": "This method failed its check, against internal photoemission from one group on 12 channels and photoemission from seven groups on silicon. Between channels, a change in the insulator's conduction edge over the channel's valence edge was 0.68 eV off (root mean square), where 0.5 was allowed and predicting no change gives 0.70. A change of insulator was 0.69 eV off for electrons, against 0.64, and 0.87 for holes, against 0.92. Without silica, both were about twice as far off as predicting no change. Against internal photoemission, the conduction edges of insulators other than silica lay 0.5 eV too low on silicon, on average, and 0.5 eV too high on germanium. Barriers for holes were 0.7 eV too high on average, and Al₂O₃'s and HfO₂'s on silicon 0.9 to 2.3 eV too high. Nine of the alloy channels weren't compared, SiGe among them. The channel's gap, which the barrier for electrons subtracts, is unchecked, as are the density, the permittivity and the bonds.", "properties": {}}, "caveats": ["The potential feels no long-range field, and it sets where the ions near the interface end up, and so the interface's dipole. Melting eight pairs again in r²SCAN moved their mean barriers by up to 0.7 eV, and the standard errors leave that out.", "A stack has a gap if r²SCAN gives it over 0.3 eV at its one k-point. The others are averaged in, and the mean is unsound if they are the majority.", "By our own rule, a cell is partly crystallised if its cations' strongest Bragg peak is over half a perfect crystal's. Glassy ones have 0.15 to 0.4 of it, and some lie between.", "The hybrid's gaps of these glasses can miss those of real films by about 2 eV either way. Silica's is 9.9 eV against a measured 8.9 (Afanas'ev and Stesmans, 2000)."], "this_stack": {"electron_barrier_ev": 0.915, "hole_barrier_ev": 2.642, "r2scan_gap_at_one_k_point_ev": 0.786}, "mean_of_all_stacks": {"electron_barrier_ev": 1.227, "hole_barrier_ev": 2.331, "percent_with_a_gap": 100.0}, "partly_crystallised": false, "strongest_bragg_peak_of_the_cations": 0.382, "mean_atom_of_the_channel_faces": {"bonds_to_insulator_anions": 2.125, "bonds_to_insulator_cations": 0.125, "bonds_along_the_face": 0.0, "share_with_under_four_bonds": 0.0}, "largest_force_left_ev_angstrom": 0.065, "quench_ps": 13.8, "structure_from_learned_potential": {"lattice_angstrom": [[11.361, 0.0, 0.0], [0.0, 11.361, 0.0], [0.0, 0.0, 31.611]], "sites_fractional": [["Ge", 0.0192, 0.0497, 0.4528], ["Ge", 0.235, 0.2536, 0.4534], ["Ge", 0.9674, 0.4783, 0.4503], ["Ge", 0.2354, 0.7869, 0.4576], ["Ge", 0.5335, 0.0488, 0.4392], ["Ge", 0.7237, 0.288, 0.4608], ["Ge", 0.5226, 0.5697, 0.4595], ["Ge", 0.7305, 0.7707, 0.4441], ["Ge", 0.1253, 0.3884, 0.4062], ["Ge", 0.3722, 0.1494, 0.4048], ["Ge", 0.1116, 0.8951, 0.4065], ["Ge", 0.3717, 0.6557, 0.4119], ["Ge", 0.612, 0.404, 0.4098], ["Ge", 0.8703, 0.1575, 0.4079], ["Ge", 0.625, 0.8957, 0.3946], ["Ge", 0.8735, 0.637, 0.4076], ["Ge", 0.0072, 0.2573, 0.3598], ["Ge", 0.2529, 0.0058, 0.3616], ["Ge", 0.0027, 0.7542, 0.3612], ["Ge", 0.2581, 0.5124, 0.3638], ["Ge", 0.5054, 0.2637, 0.3608], ["Ge", 0.7674, 0.0138, 0.3581], ["Ge", 0.4989, 0.7551, 0.3593], ["Ge", 0.7517, 0.5075, 0.3618], ["Ge", 0.125, 0.125, 0.3145], ["Ge", 0.375, 0.375, 0.3145], ["Ge", 0.125, 0.625, 0.3145], ["Ge", 0.375, 0.875, 0.3145], ["Ge", 0.625, 0.125, 0.3145], ["Ge", 0.875, 0.375, 0.3145], ["Ge", 0.625, 0.625, 0.3145], ["Ge", 0.875, 0.875, 0.3145], ["Ge", 0.0, 0.0, 0.2695], ["Ge", 0.25, 0.25, 0.2695], ["Ge", 0.0, 0.5, 0.2695], ["Ge", 0.25, 0.75, 0.2695], ["Ge", 0.5, 0.0, 0.2695], ["Ge", 0.75, 0.25, 0.2695], ["Ge", 0.5, 0.5, 0.2695], ["Ge", 0.75, 0.75, 0.2695], ["Ge", 0.125, 0.375, 0.2246], ["Ge", 0.375, 0.125, 0.2246], ["Ge", 0.125, 0.875, 0.2246], ["Ge", 0.375, 0.625, 0.2246], ["Ge", 0.625, 0.375, 0.2246], ["Ge", 0.875, 0.125, 0.2246], ["Ge", 0.625, 0.875, 0.2246], ["Ge", 0.875, 0.625, 0.2246], ["Ge", 0.0, 0.25, 0.1797], ["Ge", 0.25, 0.0, 0.1797], ["Ge", 0.0, 0.75, 0.1797], ["Ge", 0.25, 0.5, 0.1797], ["Ge", 0.5, 0.25, 0.1797], ["Ge", 0.75, 0.0, 0.1797], ["Ge", 0.5, 0.75, 0.1797], ["Ge", 0.75, 0.5, 0.1797], ["Ge", 0.125, 0.125, 0.1348], ["Ge", 0.375, 0.375, 0.1348], ["Ge", 0.125, 0.625, 0.1348], ["Ge", 0.375, 0.875, 0.1348], ["Ge", 0.625, 0.125, 0.1348], ["Ge", 0.875, 0.375, 0.1348], ["Ge", 0.625, 0.625, 0.1348], ["Ge", 0.875, 0.875, 0.1348], ["Ge", 0.0013, 0.9971, 0.0912], ["Ge", 0.2511, 0.2516, 0.0935], ["Ge", 0.0091, 0.4935, 0.0926], ["Ge", 0.2517, 0.7498, 0.0856], ["Ge", 0.5007, 0.9968, 0.0894], ["Ge", 0.7461, 0.2467, 0.0874], ["Ge", 0.5029, 0.503, 0.0844], ["Ge", 0.7492, 0.7475, 0.0908], ["Ge", 0.1167, 0.3565, 0.0484], ["Ge", 0.3715, 0.1284, 0.0496], ["Ge", 0.118, 0.8795, 0.0422], ["Ge", 0.3762, 0.6293, 0.0359], ["Ge", 0.6293, 0.3689, 0.0365], ["Ge", 0.8673, 0.105, 0.0467], ["Ge", 0.619, 0.8644, 0.0456], ["Ge", 0.882, 0.6174, 0.0521], ["Ge", 0.9764, 0.2319, 0.9998], ["Ge", 0.2081, 0.0519, 0.0063], ["Ge", 0.9793, 0.7501, 0.0027], ["Ge", 0.2597, 0.4608, 0.0033], ["Ge", 0.4732, 0.2522, 0.9967], ["Ge", 0.7651, 0.9558, 0.0004], ["Ge", 0.5042, 0.768, 0.9875], ["Ge", 0.8035, 0.4697, 0.0029], ["O", 0.1789, 0.0755, 0.669], ["N", 0.6555, 0.1363, 0.467], ["O", 0.9131, 0.729, 0.6354], ["O", 0.6017, 0.334, 0.6399], ["Ta", 0.0303, 0.3484, 0.7501], ["O", 0.254, 0.1488, 0.5542], ["Ta", 0.941, 0.0742, 0.5592], ["O", 0.3574, 0.658, 0.9341], ["O", 0.39, 0.1924, 0.6706], ["O", 0.3636, 0.3571, 0.9821], ["N", 0.5812, 0.8701, 0.7184], ["O", 0.2276, 0.6204, 0.719], ["Ta", 0.1891, 0.6525, 0.9255], ["Ta", 0.675, 0.0018, 0.5078], ["N", 0.4575, 0.3617, 0.7462], ["O", 0.139, 0.4484, 0.5625], ["O", 0.4289, 0.6095, 0.7728], ["Ta", 0.9384, 0.3023, 0.8411], ["O", 0.6125, 0.7799, 0.7967], ["N", 0.1624, 0.1185, 0.4721], ["O", 0.1935, 0.3849, 0.732], ["N", 0.9126, 0.136, 0.8521], ["O", 0.4727, 0.1711, 0.9472], ["O", 0.1521, 0.7909, 0.6514], ["Ta", 0.7594, 0.6993, 0.9424], ["O", 0.6087, 0.2256, 0.7151], ["O", 0.6792, 0.5818, 0.7587], ["Ta", 0.3271, 0.6331, 0.8256], ["N", 0.8336, 0.8095, 0.9825], ["O", 0.0084, 0.2759, 0.6954], ["Ta", 0.4323, 0.5749, 0.5708], ["Ta", 0.7066, 0.4412, 0.6142], ["O", 0.6621, 0.1241, 0.885], ["O", 0.2683, 0.478, 0.8017], ["O", 0.3786, 0.4146, 0.5805], ["Ta", 0.5702, 0.0069, 0.9168], ["N", 0.1173, 0.2995, 0.811], ["N", 0.1838, 0.5908, 0.8699], ["O", 0.3889, 0.4586, 0.6796], ["O", 0.2758, 0.6271, 0.5585], ["O", 0.7963, 0.1041, 0.5355], ["O", 0.5992, 0.5377, 0.5867], ["O", 0.7921, 0.9725, 0.7421], ["O", 0.166, 0.8293, 0.9173], ["N", 0.9583, 0.4946, 0.7549], ["Ta", 0.5562, 0.7075, 0.7453], ["Ta", 0.6353, 0.0292, 0.7226], ["O", 0.7135, 0.0497, 0.6681], ["O", 0.6795, 0.1194, 0.7787], ["Ta", 0.143, 0.8864, 0.7898], ["N", 0.7145, 0.0238, 0.9518], ["O", 0.0785, 0.7962, 0.7374], ["O", 0.9329, 0.3855, 0.9976], ["O", 0.616, 0.8831, 0.8803], ["Ta", 0.8269, 0.5644, 0.7836], ["O", 0.2515, 0.923, 0.739], ["Ta", 0.3191, 0.137, 0.914], ["O", 0.0439, 0.8798, 0.841], ["O", 0.051, 0.7268, 0.5704], ["O", 0.3892, 0.2169, 0.8101], ["N", 0.6832, 0.7938, 0.6333], ["Ta", 0.5076, 0.804, 0.658], ["Ta", 0.1156, 0.607, 0.5375], ["O", 0.2715, 0.3305, 0.5017], ["O", 0.2235, 0.019, 0.8151], ["O", 0.5201, 0.9631, 0.488], ["Ta", 0.4868, 0.317, 0.6846], ["Ta", 0.2473, 0.3253, 0.5619], ["Ta", 0.2404, 0.7808, 0.7025], ["Ta", 0.8197, 0.1198, 0.9092], ["O", 0.4713, 0.5672, 0.5137], ["O", 0.8029, 0.3089, 0.8863], ["O", 0.4083, 0.7278, 0.7057], ["Ta", 0.8609, 0.0834, 0.7921], ["O", 0.2326, 0.1552, 0.7416], ["N", 0.9069, 0.2515, 0.781], ["N", 0.9965, 0.9986, 0.7687], ["O", 0.9953, 0.2351, 0.5411], ["O", 0.8205, 0.45, 0.8284], ["Ta", 0.3226, 0.4828, 0.7358], ["N", 0.0099, 0.9969, 0.5092], ["O", 0.1523, 0.6743, 0.4849], ["O", 0.8399, 0.3975, 0.5825], ["N", 0.9808, 0.5102, 0.5092], ["O", 0.1829, 0.2869, 0.6184], ["N", 0.5914, 0.6791, 0.9486], ["Ta", 0.236, 0.1748, 0.7983], ["Ta", 0.7781, 0.6818, 0.6676], ["Ta", 0.335, 0.0525, 0.7038], ["O", 0.2593, 0.887, 0.503], ["O", 0.6006, 0.3225, 0.8232], ["O", 0.9642, 0.1469, 0.6164], ["Ta", 0.0226, 0.8429, 0.6162], ["O", 0.8054, 0.5435, 0.952], ["O", 0.4184, 0.0494, 0.8824], ["O", 0.6385, 0.6698, 0.4716], ["O", 0.448, 0.7004, 0.6133], ["O", 0.6393, 0.5725, 0.8627], ["N", 0.8866, 0.3358, 0.4612], ["O", 0.0472, 0.3887, 0.8781], ["Ta", 0.5328, 0.2299, 0.7744], ["O", 0.4942, 0.9034, 0.958], ["O", 0.6326, 0.9768, 0.5643], ["O", 0.8448, 0.7077, 0.8098], ["O", 0.0968, 0.9704, 0.5806], ["O", 0.7964, 0.9482, 0.8274], ["O", 0.9738, 0.9349, 0.6707], ["N", 0.2371, 0.7592, 0.8056], ["O", 0.7654, 0.8771, 0.4856], ["O", 0.57, 0.423, 0.9133], ["Ta", 0.8966, 0.3632, 0.5257], ["N", 0.7791, 0.5191, 0.658], ["Ta", 0.4926, 0.5845, 0.9005], ["O", 0.2844, 0.0307, 0.9586], ["Ta", 0.9358, 0.8898, 0.7243], ["O", 0.3794, 0.49, 0.8714], ["O", 0.276, 0.2867, 0.8879], ["O", 0.166, 0.0833, 0.891], ["Ta", 0.7238, 0.812, 0.84], ["O", 0.0405, 0.6803, 0.9582], ["O", 0.6057, 0.6622, 0.6885], ["N", 0.4646, 0.0782, 0.7419], ["O", 0.3517, 0.9044, 0.6716], ["O", 0.8692, 0.941, 0.595], ["Ta", 0.6713, 0.4043, 0.867], ["Ta", 0.6978, 0.9524, 0.6189], ["O", 0.5306, 0.9565, 0.6344], ["Ta", 0.0754, 0.9469, 0.8928], ["O", 0.892, 0.2028, 0.952], ["Ta", 0.204, 0.4148, 0.8573], ["O", 0.4483, 0.7015, 0.8586], ["O", 0.8421, 0.743, 0.7197], ["O", 0.7268, 0.3392, 0.5154], ["O", 0.9322, 0.9825, 0.918], ["Ta", 0.0845, 0.1948, 0.6511], ["O", 0.1917, 0.5056, 0.9557], ["Ta", 0.1824, 0.0218, 0.5244], ["O", 0.11, 0.1581, 0.9826], ["O", 0.8062, 0.7458, 0.8891]]}, "structure_after_r2scan": {"lattice_angstrom": [[11.361, 0.0, 0.0], [0.0, 11.361, 0.0], [0.0, 0.0, 31.611]], "sites_fractional": [["Ge", 0.0142, 0.0392, 0.4496], ["Ge", 0.231, 0.2416, 0.4507], ["Ge", 0.9666, 0.48, 0.4483], ["Ge", 0.2326, 0.7767, 0.4538], ["Ge", 0.5278, 0.034, 0.4373], ["Ge", 0.7312, 0.2606, 0.4551], ["Ge", 0.5223, 0.5566, 0.455], ["Ge", 0.7274, 0.7584, 0.4391], ["Ge", 0.1227, 0.3844, 0.4065], ["Ge", 0.3709, 0.142, 0.4039], ["Ge", 0.1094, 0.8877, 0.4045], ["Ge", 0.3718, 0.6488, 0.4102], ["Ge", 0.615, 0.39, 0.4101], ["Ge", 0.8649, 0.1471, 0.4062], ["Ge", 0.621, 0.888, 0.3924], ["Ge", 0.8737, 0.6327, 0.4049], ["Ge", 0.0033, 0.254, 0.3599], ["Ge", 0.2509, 0.0021, 0.3605], ["Ge", 0.0005, 0.7507, 0.359], ["Ge", 0.2546, 0.5065, 0.3626], ["Ge", 0.5031, 0.2597, 0.3601], ["Ge", 0.7636, 0.0089, 0.357], ["Ge", 0.4956, 0.7501, 0.3573], ["Ge", 0.7478, 0.5022, 0.3611], ["Ge", 0.125, 0.125, 0.3145], ["Ge", 0.375, 0.375, 0.3145], ["Ge", 0.125, 0.625, 0.3145], ["Ge", 0.375, 0.875, 0.3145], ["Ge", 0.625, 0.125, 0.3145], ["Ge", 0.875, 0.375, 0.3145], ["Ge", 0.625, 0.625, 0.3145], ["Ge", 0.875, 0.875, 0.3145], ["Ge", 0.0, 0.0, 0.2695], ["Ge", 0.25, 0.25, 0.2695], ["Ge", 0.0, 0.5, 0.2695], ["Ge", 0.25, 0.75, 0.2695], ["Ge", 0.5, 0.0, 0.2695], ["Ge", 0.75, 0.25, 0.2695], ["Ge", 0.5, 0.5, 0.2695], ["Ge", 0.75, 0.75, 0.2695], ["Ge", 0.125, 0.375, 0.2246], ["Ge", 0.375, 0.125, 0.2246], ["Ge", 0.125, 0.875, 0.2246], ["Ge", 0.375, 0.625, 0.2246], ["Ge", 0.625, 0.375, 0.2246], ["Ge", 0.875, 0.125, 0.2246], ["Ge", 0.625, 0.875, 0.2246], ["Ge", 0.875, 0.625, 0.2246], ["Ge", 0.0, 0.25, 0.1797], ["Ge", 0.25, 0.0, 0.1797], ["Ge", 0.0, 0.75, 0.1797], ["Ge", 0.25, 0.5, 0.1797], ["Ge", 0.5, 0.25, 0.1797], ["Ge", 0.75, 0.0, 0.1797], ["Ge", 0.5, 0.75, 0.1797], ["Ge", 0.75, 0.5, 0.1797], ["Ge", 0.125, 0.125, 0.1348], ["Ge", 0.375, 0.375, 0.1348], ["Ge", 0.125, 0.625, 0.1348], ["Ge", 0.375, 0.875, 0.1348], ["Ge", 0.625, 0.125, 0.1348], ["Ge", 0.875, 0.375, 0.1348], ["Ge", 0.625, 0.625, 0.1348], ["Ge", 0.875, 0.875, 0.1348], ["Ge", 0.0012, 0.9957, 0.0909], ["Ge", 0.2527, 0.2499, 0.093], ["Ge", 0.0103, 0.491, 0.0925], ["Ge", 0.2512, 0.7485, 0.0857], ["Ge", 0.5014, 0.9946, 0.0894], ["Ge", 0.7469, 0.2435, 0.0871], ["Ge", 0.5024, 0.5017, 0.0843], ["Ge", 0.7502, 0.746, 0.0907], ["Ge", 0.1162, 0.3524, 0.0478], ["Ge", 0.3702, 0.123, 0.0487], ["Ge", 0.1151, 0.8739, 0.0413], ["Ge", 0.3723, 0.6249, 0.0352], ["Ge", 0.6258, 0.3647, 0.0364], ["Ge", 0.8672, 0.1019, 0.0455], ["Ge", 0.6189, 0.861, 0.0446], ["Ge", 0.8817, 0.6135, 0.0517], ["Ge", 0.9798, 0.2293, 0.0004], ["Ge", 0.2076, 0.0449, 0.006], ["Ge", 0.976, 0.7434, 0.0014], ["Ge", 0.2568, 0.4557, 0.003], ["Ge", 0.4667, 0.2497, 0.9962], ["Ge", 0.7644, 0.9508, 1.0], ["Ge", 0.5048, 0.7615, 0.9871], ["Ge", 0.8005, 0.4654, 0.0037], ["O", 0.1769, 0.0651, 0.6675], ["N", 0.6459, 0.1167, 0.4663], ["O", 0.9088, 0.7128, 0.6337], ["O", 0.5959, 0.3204, 0.6366], ["Ta", 0.0304, 0.3374, 0.7471], ["O", 0.251, 0.1336, 0.5501], ["Ta", 0.9352, 0.0583, 0.5566], ["O", 0.3526, 0.6389, 0.9325], ["O", 0.3878, 0.1793, 0.668], ["O", 0.3579, 0.3528, 0.9792], ["N", 0.5804, 0.8555, 0.7161], ["O", 0.2256, 0.6091, 0.7167], ["Ta", 0.1841, 0.6404, 0.9247], ["Ta", 0.6689, 0.9778, 0.505], ["N", 0.4547, 0.3492, 0.7441], ["O", 0.141, 0.4316, 0.5558], ["O", 0.4249, 0.5977, 0.771], ["Ta", 0.9367, 0.2908, 0.8379], ["O", 0.61, 0.7645, 0.7951], ["N", 0.1573, 0.1065, 0.4691], ["O", 0.193, 0.3758, 0.73], ["N", 0.9059, 0.1269, 0.8495], ["O", 0.4697, 0.1666, 0.9467], ["O", 0.1485, 0.7781, 0.6495], ["Ta", 0.7548, 0.6917, 0.9424], ["O", 0.605, 0.2135, 0.713], ["O", 0.6765, 0.5676, 0.7559], ["Ta", 0.3246, 0.6228, 0.8251], ["N", 0.8304, 0.804, 0.9813], ["O", 0.0093, 0.2667, 0.6921], ["Ta", 0.4313, 0.5627, 0.5665], ["Ta", 0.7012, 0.4282, 0.6109], ["O", 0.6612, 0.1173, 0.8845], ["O", 0.2647, 0.4691, 0.8001], ["O", 0.3816, 0.402, 0.5767], ["Ta", 0.5702, 0.9994, 0.9156], ["N", 0.1141, 0.2887, 0.8079], ["N", 0.1803, 0.5808, 0.8684], ["O", 0.385, 0.4451, 0.6777], ["O", 0.2749, 0.6111, 0.5558], ["O", 0.7852, 0.0783, 0.5367], ["O", 0.5992, 0.527, 0.5827], ["O", 0.7922, 0.9614, 0.7386], ["O", 0.1725, 0.8175, 0.9186], ["N", 0.9553, 0.4816, 0.7523], ["Ta", 0.5534, 0.6946, 0.7432], ["Ta", 0.6342, 0.0159, 0.7197], ["O", 0.7063, 0.0362, 0.6646], ["O", 0.6779, 0.1052, 0.7758], ["Ta", 0.1402, 0.8753, 0.7889], ["N", 0.7151, 0.017, 0.9505], ["O", 0.0782, 0.7832, 0.7362], ["O", 0.9249, 0.3793, 0.9951], ["O", 0.6146, 0.876, 0.8786], ["Ta", 0.8238, 0.5525, 0.7813], ["O", 0.2478, 0.9114, 0.7371], ["Ta", 0.3188, 0.1284, 0.9136], ["O", 0.05, 0.8684, 0.8416], ["O", 0.0492, 0.7135, 0.5685], ["O", 0.3932, 0.1988, 0.8081], ["N", 0.6825, 0.7788, 0.6325], ["Ta", 0.5044, 0.788, 0.6553], ["Ta", 0.1127, 0.5953, 0.5338], ["O", 0.2796, 0.3128, 0.4985], ["O", 0.2221, 0.0084, 0.8122], ["O", 0.5159, 0.9384, 0.4841], ["Ta", 0.484, 0.3041, 0.6819], ["Ta", 0.2508, 0.3115, 0.5582], ["Ta", 0.2361, 0.7699, 0.7005], ["Ta", 0.821, 0.1128, 0.9093], ["O", 0.4699, 0.5547, 0.5094], ["O", 0.8028, 0.3, 0.8851], ["O", 0.4062, 0.7148, 0.7033], ["Ta", 0.8573, 0.0709, 0.7901], ["O", 0.2336, 0.145, 0.7408], ["N", 0.9079, 0.2356, 0.7776], ["N", 0.9925, 0.9807, 0.7678], ["O", 0.9831, 0.218, 0.5367], ["O", 0.8167, 0.4348, 0.8248], ["Ta", 0.3221, 0.4744, 0.7337], ["N", 0.0053, 0.9856, 0.5061], ["O", 0.1539, 0.6623, 0.4817], ["O", 0.8318, 0.3879, 0.578], ["N", 0.9779, 0.5078, 0.5072], ["O", 0.1836, 0.2737, 0.6145], ["N", 0.5859, 0.6692, 0.9473], ["Ta", 0.2366, 0.1645, 0.7976], ["Ta", 0.7753, 0.6655, 0.6668], ["Ta", 0.3322, 0.04, 0.7022], ["O", 0.2598, 0.8754, 0.4986], ["O", 0.6015, 0.3113, 0.8203], ["O", 0.9663, 0.131, 0.6134], ["Ta", 0.017, 0.8273, 0.6136], ["O", 0.7984, 0.537, 0.952], ["O", 0.4175, 0.0395, 0.8824], ["O", 0.6414, 0.652, 0.4663], ["O", 0.4471, 0.6866, 0.6108], ["O", 0.6383, 0.5579, 0.8617], ["N", 0.8853, 0.3431, 0.4584], ["O", 0.0439, 0.3787, 0.8752], ["Ta", 0.5324, 0.2197, 0.7726], ["O", 0.4947, 0.8961, 0.9565], ["O", 0.6275, 0.935, 0.5604], ["O", 0.8422, 0.6941, 0.8086], ["O", 0.0916, 0.9539, 0.577], ["O", 0.7944, 0.9331, 0.825], ["O", 0.9712, 0.9191, 0.6695], ["N", 0.2387, 0.749, 0.8037], ["O", 0.7657, 0.8609, 0.4811], ["O", 0.5653, 0.4094, 0.9116], ["Ta", 0.8935, 0.3525, 0.5218], ["N", 0.7753, 0.5045, 0.6552], ["Ta", 0.4892, 0.5695, 0.9004], ["O", 0.2828, 0.022, 0.9577], ["Ta", 0.933, 0.872, 0.7228], ["O", 0.3754, 0.4767, 0.8698], ["O", 0.272, 0.2715, 0.8828], ["O", 0.1676, 0.0686, 0.8884], ["Ta", 0.7199, 0.7986, 0.839], ["O", 0.0324, 0.6752, 0.9556], ["O", 0.602, 0.6471, 0.6865], ["N", 0.464, 0.0637, 0.739], ["O", 0.3491, 0.8918, 0.6701], ["O", 0.8678, 0.922, 0.5938], ["Ta", 0.6697, 0.3907, 0.8658], ["Ta", 0.6925, 0.935, 0.6154], ["O", 0.5256, 0.9389, 0.6303], ["Ta", 0.0787, 0.9332, 0.894], ["O", 0.8986, 0.1932, 0.9507], ["Ta", 0.2009, 0.4053, 0.8553], ["O", 0.4497, 0.6857, 0.8573], ["O", 0.8423, 0.7231, 0.7192], ["O", 0.7316, 0.3065, 0.511], ["O", 0.9323, 0.9752, 0.9157], ["Ta", 0.0846, 0.184, 0.648], ["O", 0.1818, 0.4969, 0.9561], ["Ta", 0.179, 0.0075, 0.521], ["O", 0.1117, 0.1508, 0.9817], ["O", 0.8003, 0.7332, 0.8883]]}, "definitions": "The barrier for holes is the channel's valence edge less the insulator's, and that for electrons is the insulator's conduction edge less the channel's. By our own rule, the glass's valence edge passes over one filled level for every 20 anions, which in oxides usually puts it 0.2 to 0.7 eV under the highest, and with nitrogen can put it further. Its conduction edge passes over up to as many empty levels that are spread over fewer than ten atoms.", "run_times": ["r²SCAN and HSE06 on the channel's crystal in our DFT code (8 atoms): 44 s on 16 vCPUs (Intel Xeon).", "melt, quench and vibrations of the glass with PET-MAD, 6 runs (98 atoms): 875 to 1,927 s each on 4 vCPUs (AMD EPYC, Intel Xeon).", "r²SCAN relaxation of the glass in our DFT code, 6 runs (98 atoms): 231 to 606 s each on 16 vCPUs (AMD EPYC, Intel Xeon).", "levels of the glass in our DFT code, once with HSE06 and twice with dielectric-dependent PBE0, 6 runs (98 atoms): 158 to 317 s each on 16 vCPUs (AMD EPYC).", "melt and quench of the insulator on the channel with PET-MAD, 10 runs (227 atoms): 676 to 1,811 s each on 16 vCPUs (AMD EPYC, Intel Xeon).", "r²SCAN relaxation of the stack in our DFT code, 10 runs (227 atoms): 217 to 669 s each on 16 vCPUs (AMD EPYC, Intel Xeon)."]}